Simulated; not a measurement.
{"series": "on Si₀.₅Ge₀.₅(100)-(2×1), with one H on each dimer atom: MCl₃ binds at Si–H and loses Cl as HCl", "what_changes": "the central atom M", "about": "These values are gathered from the members' own records, and the series may have further members that aren't given here. A pair of members is compared in the methods that have both. The methods disagree on it if two put it in opposite orders, each by more than any stated margin, and it's otherwise too close to tell if one is within that margin. Signs are counted likewise. A percentage is null where the mean size is within the margin. Agreement between methods doesn't show that they're right.", "quantities": [{"quantity": "the barrier from the lowest earlier minimum on the surface to the saddle, in eV", "methods_and_checks": ["Plane-wave PAW DFT on slabs in the DFT code, with no zero-point terms. A learned potential proposed the structures, r²SCAN+rVV10 converged them, and any other method is a single point on those. This sort of step hasn't been checked against measurements. Where 17 of our saddles' energies from the gas were set against experiments, mostly for small molecules on silicon and metals, r²SCAN+rVV10 was off by 0.38 eV on average (70% of their mean size), and too low in 16. On the same structures the error was 0.30 eV (55%) in rev-vdW-DF2, 0.28 eV (51%) in RPBE. RPBE has no dispersion term, so can put a state that dispersion binds, as it does a large adsorbed molecule, far too high. The methods' agreement is therefore also counted without it. A value “on a cluster” is a hybrid's on the slab, corrected to the named method on a cluster that is cut from it, and so isn't independent of that hybrid's."], "members": [{"member": "Al (monomer)", "r²SCAN+rVV10": 1.46, "CCSD(T) on a cluster": 1.7, "HSE06-D3(BJ)": 1.41, "rev-vdW-DF2": 1.37, "RPBE": 1.32, "ωB97M-V": 1.72}, {"member": "B", "r²SCAN+rVV10": 1.44, "CCSD(T) on a cluster": 1.72, "HSE06-D3(BJ)": 1.44, "rev-vdW-DF2": 1.37, "RPBE": 1.7, "ωB97M-V": 1.75}], "agreement": {"margin": 0.03, "all methods but CCSD(T) on a cluster and RPBE": {"on_each_member's_sign": {"agree": 2, "disagree": 0}, "on_each_pair's_order": {"agree": 0, "disagree": 0, "too_close_to_tell": 1}}, "all methods": {"on_each_member's_sign": {"agree": 2, "disagree": 0}, "on_each_pair's_order": {"agree": 0, "disagree": 0, "too_close_to_tell": 1}}, "HSE06-D3(BJ) against r²SCAN+rVV10": {"on_each_member's_sign": {"agree": 2, "disagree": 0}, "on_each_pair's_order": {"agree": 0, "disagree": 0, "too_close_to_tell": 1}, "mean_difference": -0.025, "mean_absolute_difference_as_percent_of_the_mean_size": 1.7, "mean_absolute_difference_in_changes_between_members_as_percent_of_their_mean_size": null}, "rev-vdW-DF2 against r²SCAN+rVV10": {"on_each_member's_sign": {"agree": 2, "disagree": 0}, "on_each_pair's_order": {"agree": 0, "disagree": 0, "too_close_to_tell": 1}, "mean_difference": -0.08, "mean_absolute_difference_as_percent_of_the_mean_size": 5.5, "mean_absolute_difference_in_changes_between_members_as_percent_of_their_mean_size": null}, "ωB97M-V against r²SCAN+rVV10": {"on_each_member's_sign": {"agree": 2, "disagree": 0}, "on_each_pair's_order": {"agree": 0, "disagree": 0, "too_close_to_tell": 1}, "mean_difference": 0.285, "mean_absolute_difference_as_percent_of_the_mean_size": 19.7, "mean_absolute_difference_in_changes_between_members_as_percent_of_their_mean_size": null}, "CCSD(T) on a cluster against r²SCAN+rVV10": {"on_each_member's_sign": {"agree": 2, "disagree": 0}, "on_each_pair's_order": {"agree": 0, "disagree": 0, "too_close_to_tell": 1}, "mean_difference": 0.26, "mean_absolute_difference_as_percent_of_the_mean_size": 17.9, "mean_absolute_difference_in_changes_between_members_as_percent_of_their_mean_size": null}, "RPBE against r²SCAN+rVV10": {"on_each_member's_sign": {"agree": 2, "disagree": 0}, "on_each_pair's_order": {"agree": 0, "disagree": 0, "too_close_to_tell": 1}, "mean_difference": 0.06, "mean_absolute_difference_as_percent_of_the_mean_size": 13.8, "mean_absolute_difference_in_changes_between_members_as_percent_of_their_mean_size": null}}}, {"quantity": "the largest rise on the whole way from the reactants to the products, any desorption included, in eV", "methods_and_checks": ["Plane-wave PAW DFT on slabs in the DFT code, with no zero-point terms. A learned potential proposed the structures, r²SCAN+rVV10 converged them, and any other method is a single point on those. This sort of step hasn't been checked against measurements. Where 17 of our saddles' energies from the gas were set against experiments, mostly for small molecules on silicon and metals, r²SCAN+rVV10 was off by 0.38 eV on average (70% of their mean size), and too low in 16. On the same structures the error was 0.30 eV (55%) in rev-vdW-DF2, 0.28 eV (51%) in RPBE. RPBE has no dispersion term, so can put a state that dispersion binds, as it does a large adsorbed molecule, far too high. The methods' agreement is therefore also counted without it. A value “on a cluster” is a hybrid's on the slab, corrected to the named method on a cluster that is cut from it, and so isn't independent of that hybrid's."], "members": [{"member": "Al (monomer)", "r²SCAN+rVV10": 1.74, "CCSD(T) on a cluster": 1.73, "HSE06-D3(BJ)": 1.65, "rev-vdW-DF2": 1.54, "RPBE": 1.46, "ωB97M-V": 1.8}, {"member": "B", "r²SCAN+rVV10": 1.44, "CCSD(T) on a cluster": 1.72, "HSE06-D3(BJ)": 1.44, "rev-vdW-DF2": 1.37, "RPBE": 1.91, "ωB97M-V": 1.75}], "agreement": {"margin": 0.03, "all methods but CCSD(T) on a cluster and RPBE": {"on_each_member's_sign": {"agree": 2, "disagree": 0}, "on_each_pair's_order": {"agree": 1, "disagree": 0}}, "all methods": {"on_each_member's_sign": {"agree": 2, "disagree": 0}, "on_each_pair's_order": {"agree": 0, "disagree": 1}}, "HSE06-D3(BJ) against r²SCAN+rVV10": {"on_each_member's_sign": {"agree": 2, "disagree": 0}, "on_each_pair's_order": {"agree": 1, "disagree": 0}, "mean_difference": -0.045, "mean_absolute_difference_as_percent_of_the_mean_size": 2.8, "mean_absolute_difference_in_changes_between_members_as_percent_of_their_mean_size": 30.0}, "rev-vdW-DF2 against r²SCAN+rVV10": {"on_each_member's_sign": {"agree": 2, "disagree": 0}, "on_each_pair's_order": {"agree": 1, "disagree": 0}, "mean_difference": -0.135, "mean_absolute_difference_as_percent_of_the_mean_size": 8.5, "mean_absolute_difference_in_changes_between_members_as_percent_of_their_mean_size": 43.3}, "ωB97M-V against r²SCAN+rVV10": {"on_each_member's_sign": {"agree": 2, "disagree": 0}, "on_each_pair's_order": {"agree": 1, "disagree": 0}, "mean_difference": 0.185, "mean_absolute_difference_as_percent_of_the_mean_size": 11.6, "mean_absolute_difference_in_changes_between_members_as_percent_of_their_mean_size": 83.3}, "CCSD(T) on a cluster against r²SCAN+rVV10": {"on_each_member's_sign": {"agree": 2, "disagree": 0}, "on_each_pair's_order": {"agree": 0, "disagree": 0, "too_close_to_tell": 1}, "mean_difference": 0.135, "mean_absolute_difference_as_percent_of_the_mean_size": 9.1, "mean_absolute_difference_in_changes_between_members_as_percent_of_their_mean_size": 96.7}, "RPBE against r²SCAN+rVV10": {"on_each_member's_sign": {"agree": 2, "disagree": 0}, "on_each_pair's_order": {"agree": 0, "disagree": 1}, "mean_difference": 0.095, "mean_absolute_difference_as_percent_of_the_mean_size": 23.6, "mean_absolute_difference_in_changes_between_members_as_percent_of_their_mean_size": 250.0}}}, {"quantity": "the saddle's energy from the gas, in eV", "methods_and_checks": ["Plane-wave PAW DFT on slabs in the DFT code, with no zero-point terms. A learned potential proposed the structures, r²SCAN+rVV10 converged them, and any other method is a single point on those. This sort of step hasn't been checked against measurements. Where 17 of our saddles' energies from the gas were set against experiments, mostly for small molecules on silicon and metals, r²SCAN+rVV10 was off by 0.38 eV on average (70% of their mean size), and too low in 16. On the same structures the error was 0.30 eV (55%) in rev-vdW-DF2, 0.28 eV (51%) in RPBE. RPBE has no dispersion term, so can put a state that dispersion binds, as it does a large adsorbed molecule, far too high. The methods' agreement is therefore also counted without it. A value “on a cluster” is a hybrid's on the slab, corrected to the named method on a cluster that is cut from it, and so isn't independent of that hybrid's."], "members": [{"member": "Al (monomer)", "r²SCAN+rVV10": 0.69, "CCSD(T) on a cluster": 0.89, "HSE06-D3(BJ)": 0.45, "rev-vdW-DF2": 0.67, "RPBE": 1.46, "ωB97M-V": 0.88}, {"member": "B", "r²SCAN+rVV10": 1.16, "CCSD(T) on a cluster": 1.38, "HSE06-D3(BJ)": 1.06, "rev-vdW-DF2": 1.11, "RPBE": 1.91, "ωB97M-V": 1.4}], "agreement": {"margin": 0.03, "all methods but CCSD(T) on a cluster and RPBE": {"on_each_member's_sign": {"agree": 2, "disagree": 0}, "on_each_pair's_order": {"agree": 1, "disagree": 0}}, "all methods": {"on_each_member's_sign": {"agree": 2, "disagree": 0}, "on_each_pair's_order": {"agree": 1, "disagree": 0}}, "HSE06-D3(BJ) against r²SCAN+rVV10": {"on_each_member's_sign": {"agree": 2, "disagree": 0}, "on_each_pair's_order": {"agree": 1, "disagree": 0}, "mean_difference": -0.17, "mean_absolute_difference_as_percent_of_the_mean_size": 18.4, "mean_absolute_difference_in_changes_between_members_as_percent_of_their_mean_size": 29.8}, "rev-vdW-DF2 against r²SCAN+rVV10": {"on_each_member's_sign": {"agree": 2, "disagree": 0}, "on_each_pair's_order": {"agree": 1, "disagree": 0}, "mean_difference": -0.035, "mean_absolute_difference_as_percent_of_the_mean_size": 3.8, "mean_absolute_difference_in_changes_between_members_as_percent_of_their_mean_size": 6.4}, "ωB97M-V against r²SCAN+rVV10": {"on_each_member's_sign": {"agree": 2, "disagree": 0}, "on_each_pair's_order": {"agree": 1, "disagree": 0}, "mean_difference": 0.215, "mean_absolute_difference_as_percent_of_the_mean_size": 23.2, "mean_absolute_difference_in_changes_between_members_as_percent_of_their_mean_size": 10.6}, "CCSD(T) on a cluster against r²SCAN+rVV10": {"on_each_member's_sign": {"agree": 2, "disagree": 0}, "on_each_pair's_order": {"agree": 1, "disagree": 0}, "mean_difference": 0.21, "mean_absolute_difference_as_percent_of_the_mean_size": 22.7, "mean_absolute_difference_in_changes_between_members_as_percent_of_their_mean_size": 4.3}, "RPBE against r²SCAN+rVV10": {"on_each_member's_sign": {"agree": 2, "disagree": 0}, "on_each_pair's_order": {"agree": 1, "disagree": 0}, "mean_difference": 0.76, "mean_absolute_difference_as_percent_of_the_mean_size": 82.2, "mean_absolute_difference_in_changes_between_members_as_percent_of_their_mean_size": 4.3}}}, {"quantity": "the adsorption energy, in eV", "methods_and_checks": ["Plane-wave PAW DFT on slabs in the DFT code, with no zero-point terms. A learned potential proposed the structures, r²SCAN+rVV10 converged them, and any other method is a single point on those. This sort of step hasn't been checked against measurements. Where 17 of our saddles' energies from the gas were set against experiments, mostly for small molecules on silicon and metals, r²SCAN+rVV10 was off by 0.38 eV on average (70% of their mean size), and too low in 16. On the same structures the error was 0.30 eV (55%) in rev-vdW-DF2, 0.28 eV (51%) in RPBE. RPBE has no dispersion term, so can put a state that dispersion binds, as it does a large adsorbed molecule, far too high. The methods' agreement is therefore also counted without it. A value “on a cluster” is a hybrid's on the slab, corrected to the named method on a cluster that is cut from it, and so isn't independent of that hybrid's."], "members": [{"member": "Al (monomer)", "r²SCAN+rVV10": -0.77, "CCSD(T) on a cluster": -0.81, "HSE06-D3(BJ)": -0.96, "rev-vdW-DF2": -0.7, "RPBE": 0.14, "ωB97M-V": -0.83}, {"member": "B", "r²SCAN+rVV10": -0.28, "CCSD(T) on a cluster": -0.34, "HSE06-D3(BJ)": -0.38, "rev-vdW-DF2": -0.27, "RPBE": 0.21, "ωB97M-V": -0.35}], "agreement": {"margin": 0.03, "all methods but CCSD(T) on a cluster and RPBE": {"on_each_member's_sign": {"agree": 2, "disagree": 0}, "on_each_pair's_order": {"agree": 1, "disagree": 0}}, "all methods": {"on_each_member's_sign": {"agree": 0, "disagree": 2}, "on_each_pair's_order": {"agree": 1, "disagree": 0}}, "HSE06-D3(BJ) against r²SCAN+rVV10": {"on_each_member's_sign": {"agree": 2, "disagree": 0}, "on_each_pair's_order": {"agree": 1, "disagree": 0}, "mean_difference": -0.145, "mean_absolute_difference_as_percent_of_the_mean_size": 27.6, "mean_absolute_difference_in_changes_between_members_as_percent_of_their_mean_size": 18.4}, "rev-vdW-DF2 against r²SCAN+rVV10": {"on_each_member's_sign": {"agree": 2, "disagree": 0}, "on_each_pair's_order": {"agree": 1, "disagree": 0}, "mean_difference": 0.04, "mean_absolute_difference_as_percent_of_the_mean_size": 7.6, "mean_absolute_difference_in_changes_between_members_as_percent_of_their_mean_size": 12.2}, "ωB97M-V against r²SCAN+rVV10": {"on_each_member's_sign": {"agree": 2, "disagree": 0}, "on_each_pair's_order": {"agree": 1, "disagree": 0}, "mean_difference": -0.065, "mean_absolute_difference_as_percent_of_the_mean_size": 12.4, "mean_absolute_difference_in_changes_between_members_as_percent_of_their_mean_size": 2.0}, "CCSD(T) on a cluster against r²SCAN+rVV10": {"on_each_member's_sign": {"agree": 2, "disagree": 0}, "on_each_pair's_order": {"agree": 1, "disagree": 0}, "mean_difference": -0.05, "mean_absolute_difference_as_percent_of_the_mean_size": 9.5, "mean_absolute_difference_in_changes_between_members_as_percent_of_their_mean_size": 4.1}, "RPBE against r²SCAN+rVV10": {"on_each_member's_sign": {"agree": 0, "disagree": 2}, "on_each_pair's_order": {"agree": 1, "disagree": 0}, "mean_difference": 0.7, "mean_absolute_difference_as_percent_of_the_mean_size": 133.3, "mean_absolute_difference_in_changes_between_members_as_percent_of_their_mean_size": 85.7}}}, {"quantity": "the reaction energy, in eV", "methods_and_checks": ["Plane-wave PAW DFT on slabs in the DFT code, with no zero-point terms. A learned potential proposed the structures, r²SCAN+rVV10 converged them, and any other method is a single point on those. This sort of step hasn't been checked against measurements. Where 17 of our saddles' energies from the gas were set against experiments, mostly for small molecules on silicon and metals, r²SCAN+rVV10 was off by 0.38 eV on average (70% of their mean size), and too low in 16. On the same structures the error was 0.30 eV (55%) in rev-vdW-DF2, 0.28 eV (51%) in RPBE. RPBE has no dispersion term, so can put a state that dispersion binds, as it does a large adsorbed molecule, far too high. The methods' agreement is therefore also counted without it. A value “on a cluster” is a hybrid's on the slab, corrected to the named method on a cluster that is cut from it, and so isn't independent of that hybrid's."], "members": [{"member": "Al (monomer)", "r²SCAN+rVV10": 0.97, "CCSD(T) on a cluster": 0.92, "HSE06-D3(BJ)": 0.69, "rev-vdW-DF2": 0.84, "RPBE": 1.13, "ωB97M-V": 0.96}, {"member": "B", "r²SCAN+rVV10": 0.56, "CCSD(T) on a cluster": 0.49, "HSE06-D3(BJ)": 0.41, "rev-vdW-DF2": 0.51, "RPBE": 0.8, "ωB97M-V": 0.55}], "agreement": {"margin": 0.03, "all methods but CCSD(T) on a cluster and RPBE": {"on_each_member's_sign": {"agree": 2, "disagree": 0}, "on_each_pair's_order": {"agree": 1, "disagree": 0}}, "all methods": {"on_each_member's_sign": {"agree": 2, "disagree": 0}, "on_each_pair's_order": {"agree": 1, "disagree": 0}}, "HSE06-D3(BJ) against r²SCAN+rVV10": {"on_each_member's_sign": {"agree": 2, "disagree": 0}, "on_each_pair's_order": {"agree": 1, "disagree": 0}, "mean_difference": -0.215, "mean_absolute_difference_as_percent_of_the_mean_size": 28.1, "mean_absolute_difference_in_changes_between_members_as_percent_of_their_mean_size": 31.7}, "rev-vdW-DF2 against r²SCAN+rVV10": {"on_each_member's_sign": {"agree": 2, "disagree": 0}, "on_each_pair's_order": {"agree": 1, "disagree": 0}, "mean_difference": -0.09, "mean_absolute_difference_as_percent_of_the_mean_size": 11.8, "mean_absolute_difference_in_changes_between_members_as_percent_of_their_mean_size": 19.5}, "ωB97M-V against r²SCAN+rVV10": {"on_each_member's_sign": {"agree": 2, "disagree": 0}, "on_each_pair's_order": {"agree": 1, "disagree": 0}, "mean_difference": -0.01, "mean_absolute_difference_as_percent_of_the_mean_size": 1.3, "mean_absolute_difference_in_changes_between_members_as_percent_of_their_mean_size": 0.0}, "CCSD(T) on a cluster against r²SCAN+rVV10": {"on_each_member's_sign": {"agree": 2, "disagree": 0}, "on_each_pair's_order": {"agree": 1, "disagree": 0}, "mean_difference": -0.06, "mean_absolute_difference_as_percent_of_the_mean_size": 7.8, "mean_absolute_difference_in_changes_between_members_as_percent_of_their_mean_size": 4.9}, "RPBE against r²SCAN+rVV10": {"on_each_member's_sign": {"agree": 2, "disagree": 0}, "on_each_pair's_order": {"agree": 1, "disagree": 0}, "mean_difference": 0.2, "mean_absolute_difference_as_percent_of_the_mean_size": 26.1, "mean_absolute_difference_in_changes_between_members_as_percent_of_their_mean_size": 19.5}}}]}